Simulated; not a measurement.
{"formula": "TiV2Ga", "space_group": "Cmcm", "property": "magnetocrystalline anisotropy and orbital moments", "method": {"name": "r²SCAN with spin–orbit coupling, in the projected form, by second variation, summed by tetrahedra", "program": "dft", "known_error": "On 20 ferromagnetic metals in our tests, given their measured structures and orders, it had the measured easy direction for 16 and the anisotropy constant within a factor of two for 10, but another order can reverse its sign. r²SCAN has no unique form for spins that can tilt. On 60 random magnets with small cells, in the DFT code but with smearing, older PAW data and coarser k-meshes, the spin–orbit part in its multicollinear form, which we trust less, differed from the projected form's by a median of 21%, and had the other sign for 6. In the projected form, second variation came within 10% of self-consistent runs for 56 of the 58 of those that had both."}, "notes": ["The anisotropy is for 0 K, and includes the dipolar energy. We haven't tested the orbital moments against measurements."], "caution": "The crystal's structure or ground state is in some doubt; see the notes after the results.", "values": {"anisotropy_constant_MJ_per_m3": 0.011, "anisotropy_energy_meV_per_magnetic_atom": 0.004, "easy_axis": "[1 0.07 0.44]", "hard_axis": "[0.70 −0.60 1]", "direction_is_clear_of_the_k_point_error": true, "orbital_moments_μB": {"spins along [1 0.07 0.44]": {"Ti": -0.006, "V1": -0.013}, "spins along [−0.84 0.05 1]": {"Ti": -0.003, "V1": -0.012}}}, "structure": {"cell": {"a": 3.165, "b": 18.548, "c": 4.027}, "sites": [["Ti", "4c", 0, 0.1948, 0.25], ["V", "4c", 0, 0.5618, 0.25], ["V", "4c", 0, 0.9504, 0.25], ["Ga", "4c", 0, 0.3394, 0.25]], "relaxed_in": "r²SCAN", "starting_structure": "a calculated one from the Alexandria database"}, "ground_state": {"method": "r²SCAN", "program": "dft", "energy_above_hull_meV_per_atom": 53, "magnetic_order": "antiferromagnetic"}, "notes_on_the_results": {"notes": ["In the calculated order, spins are opposed in half of the V1–V1 pairs at 3.05 Å and in all at 3.17 Å. An element's sites are numbered as they come in the structure. The real crystal's pattern can be another.", "Spin–orbit coupling is added to the collinear state by second variation. In r²SCAN the spin moments within atomic spheres are Ti ±0.16, V1 ±0.66 μB.", "The easiest direction is [1 0.07 0.44]. Spins along [−0.84 0.05 1] cost 0.0040 meV per magnetic atom more, and along [0.70 −0.60 1], the hardest, 0.0059. The barrier between the first two is K = 0.0108 MJ/m³, to within about 0.0011 from the k-points and how they are summed. The order has less symmetry than the crystal, and this is for the domain whose spins are reversed by the shortest step along [1 −1 0] and kept by that along [110].", "In meV per magnetic atom, the energy along [−0.84 0.05 1] less that along [1 0.07 0.44] is made of +0.0046 from spin–orbit coupling in second variation with smearing, +0.0008 from removing the smearing and −0.0014 from the dipolar fields between the atoms (without a sample's shape). Half the change in each element's spin–orbit energy is Ti +0.0009, V +0.0038, Ga −0.0001. That splits what two elements cause together equally between them, and would add up to the first part if second order were exact.", "Orbital moments are means over a site's atoms, projected on orthogonalised (Löwdin) atomic orbitals, in second variation, and positive where parallel to the atom's spin.", "The dipolar part is summed over the spin density of the run without spin–orbit coupling. It leaves out each atom's field on itself, taking an atom to be all the points that lie nearest to it. With touching spheres as the atoms, it would be −0.0015 meV per magnetic atom, in place of −0.0014.", "In its projected form, r²SCAN sees the spin density only along the direction that is being tested, so a tilt of the spins away from that direction has no exchange field.", "The finest k-mesh has 1,344 points. The directions' energies are summed on it by tetrahedra, which have no smearing but converge more slowly with the k-mesh. The density, the spin and orbital moments and the elements' shares have a Gaussian smearing of 0.1 eV. The PAW data and the cutoff, of 429 eV, are the defaults of the DFT code.", "The remaining notes are on the crystal's structure and ground state.", "DFT often gives a metal weak moments that the real one lacks, so this one's may not be real.", "In its magnetic order, a distortion shifts atoms by up to 0.01 Å, which is averaged out in the structure that is given."]}, "run_times": {"this_property": ["r²SCAN single point (16 atoms, 168 k-points, spin-polarised): 19 s on 16 vCPUs (Intel Xeon).", "NumPy and SciPy, dipolar sum over the spin density: 3 s on 16 vCPUs (Intel Xeon).", "r²SCAN single point with force-theorem magnetic anisotropy, continued from the converged state (16 atoms, 168 k-points, 1,344-point k-mesh for the non-self-consistent bands, spin-polarised): 5.6 min on 16 vCPUs (Intel Xeon).", "Together these used 95 vCPU-minutes."]}}